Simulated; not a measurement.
{"formula": "Na2AcScTe4", "space_group": "P2/m", "property": "band gap", "method": {"name": "HSE06, without phonons or spin–orbit coupling, but for the values that name the coupling", "program": "dft", "known_error": "In our tests on 150 semiconductors to which it gave 1 to 4 eV, HSE06 missed the measured gap by 0.3 eV on average, and was up to about 1 eV too narrow in ionic ones."}, "notes": ["The change that spin–orbit coupling makes to the gap is from HSE06 made self-consistent with it.", "In our tests on 16 gaps under 4 eV, HSE06 with the coupling was 0.2 eV narrower than measured on average, and it can be 1 eV narrower in an ionic crystal."], "structure": {"cell": {"a": 7.824, "b": 4.484, "c": 7.87, "beta": 109.18}, "sites": [["Na", "1a", 0, 0, 0], ["Na", "1e", 0.5, 0.5, 0], ["Sc", "1f", 0, 0.5, 0.5], ["Ac", "1g", 0.5, 0, 0.5], ["Te", "2m", 0.2187, 0, 0.729], ["Te", "2n", 0.2236, 0.5, 0.2559]], "relaxed_in": "r²SCAN+rVV10", "starting_structure": "a calculated one from the Alexandria database"}, "values": {"band_gap_eV": 1.81, "gap_type": "direct", "valence_top_at": "Γ", "conduction_bottom_at": "Γ", "least_direct_gap_eV": 1.81, "band_gap_with_spin_orbit_eV": 1.51, "least_direct_gap_with_spin_orbit_eV": 1.51}, "ground_state": {"method": "r²SCAN+rVV10", "program": "dft", "energy_above_hull_meV_per_atom": 49, "band_gap_eV": 1.37, "band_gap_with_spin_orbit_eV": 1.1, "magnetic_order": "none"}, "run_times": {"this_property": ["HSE06 single point with band energies (8 atoms, 54 k-points, bands at 6 k-points): 44 s on 16 vCPUs (Intel Xeon).", "HSE06 single point (8 atoms, 18 k-points): 12 s on 16 vCPUs (Intel Xeon).", "HSE06+SOC single point (8 atoms, 18 k-points): 2.9 min on 32 vCPUs (Intel Xeon).", "Together these used 1.8 vCPU-hours."]}}